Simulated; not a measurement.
{"formula": "K3Nb2AsSe11", "space_group": "Cc", "property": "band gap", "method": {"name": "HSE06, without phonons or spin–orbit coupling, but for the values that name the coupling", "program": "dft", "known_error": "In our tests on 150 semiconductors to which it gave 1 to 4 eV, HSE06 missed the measured gap by 0.3 eV on average, and was up to about 1 eV too narrow in ionic ones."}, "notes": ["HSE06's band edges were sought on its k-mesh, at points where the ground state's bands lie at or near their edges, and where its own levels pointed to a narrower gap. So a place that symmetry doesn't fix is usually taken from those bands, and is only rough.", "Coordinates of k are in the reciprocal axes of the conventional cell."], "values": {"band_gap_eV": 1.95, "gap_type": "indirect", "valence_top_at": "near k = (0.41, 0, 0.27)", "conduction_bottom_at": "near k = (0.85, 0, −0.54)", "least_direct_gap_eV": 2.01, "least_direct_gap_at": "near k = (0.76, 0.06, −0.59)", "band_gap_with_spin_orbit_eV": 1.92}, "structure": {"cell": {"a": 14.928, "b": 12.868, "c": 9.944, "beta": 100.68}, "sites": [["K", "4a", 0, 0.0687, 0], ["K", "4a", 0.1174, 0.4192, 0.7527], ["K", "4a", 0.2453, 0.0758, 0.6643], ["Nb", "4a", 0.1996, 0.2265, 0.2715], ["Nb", "4a", 0.3851, 0.2927, 0.0865], ["As", "4a", 0.4619, 0.1501, 0.8164], ["Se", "4a", 0.0391, 0.1704, 0.6717], ["Se", "4a", 0.0881, 0.3115, 0.0707], ["Se", "4a", 0.1184, 0.3494, 0.4265], ["Se", "4a", 0.127, 0.0751, 0.3305], ["Se", "4a", 0.2031, 0.2017, 0.0107], ["Se", "4a", 0.2995, 0.4658, 0.0251], ["Se", "4a", 0.3088, 0.4064, 0.2503], ["Se", "4a", 0.3334, 0.2465, 0.4824], ["Se", "4a", 0.3695, 0.1548, 0.293], ["Se", "4a", 0.393, 0.3168, 0.8251], ["Se", "4a", 0.3957, 0.0916, 0.0096]], "relaxed_in": "r²SCAN+rVV10", "starting_structure": "a measured one from the Crystallography Open Database"}, "ground_state": {"method": "r²SCAN+rVV10", "program": "dft", "energy_above_hull_meV_per_atom": 0, "band_gap_eV": 1.42, "magnetic_order": "none"}, "notes_on_the_results": {"notes": ["At their nearest, the two edges' k-points lie 0.24 Å⁻¹ apart.", "The gap with spin–orbit coupling is HSE06's, less the 0.03 eV that the coupling takes from the gap in r²SCAN on this structure."]}, "run_times": {"this_property": ["HSE06 single point with band energies (34 atoms, 9 k-points, bands at 9 k-points): 2.2 min on 32 vCPUs (AMD EPYC).", "r²SCAN single point (34 atoms, 12 k-points): 25 s on 4 vCPUs (AMD EPYC).", "r²SCAN single point (34 atoms, 45 k-points): 68 s on 16 vCPUs (Intel Xeon).", "r²SCAN single point with band energies, 3 runs (34 atoms, 12 k-points): from 64 s (bands at 56 k-points) to 2.0 min (bands at 45 k-points) on 16 vCPUs, summing to 4.2 min.", "r²SCAN+SOC single point with band energies (34 atoms, 12 k-points, with a search for the band edges over many further k-points): 6.2 min on 16 vCPUs (Intel Xeon).", "Together these used 4.3 vCPU-hours.", "Of these, the runs added for a study of the band edges with spin–orbit coupling (methods run: r²SCAN, r²SCAN+SOC) used 3.1 vCPU-hours.", "A calculation may also rest on runs that weren't added for it."]}}